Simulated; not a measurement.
{"property": "adsorption energy beyond DFT", "adsorbate": "MeOH", "adsorbate_name": "methanol", "adsorbate_formula": "CH4O", "surface": "a free monolayer of MoS₂", "series": ["Adsorption of water and the alcohols, ROH, on a free monolayer of MoS₂, changing the group R", "Adsorption of MeOH on layered materials, changing the material"], "definition": "The energy of the slab with one adsorbate, less those of the relaxed clean slab and the free adsorbate, so that a negative one means binding. It has no zero-point, thermal or spin–orbit term.", "slab": "The sheet has the bulk crystal's lattice, and one atom is held so that it can't drift. Its cell has 32 S and 16 Mo, and one adsorbate on one side, which is 0.72 per nm².", "structures": "A value beyond DFT is from single points on r²SCAN+rVV10's lattice and structures, and not at its own minimum. The structure with the adsorbate is the lowest found in which it stays whole, from poses that learned potentials proposed. No atom of it is within bonding distance of the surface, and it has no ordinary hydrogen bond.", "methods": {"RPA": "Exact exchange and the RPA's correlation on PBEsol's orbitals, with PAW, cutoffs of 570 eV for the orbitals and 200 eV for the response, and the DFT code's own corrections for that cutoff and for the mesh. It takes the whole slab, without spin, in a cell 18 Å high, with the k-point (0.5, 0.5), and the free adsorbate in a box. rSE adds renormalised single excitations.", "the functionals": "Plane-wave PAW DFT, with a dipole correction and Gaussian smearing of 0.01 eV, extrapolated to none. r²SCAN+rVV10 relaxed the slabs at a cutoff of 570 eV with a shifted 2×2 mesh. rev-vdW-DF2, RPBE-D3, HSE06-D3 and ωB97M-V are self-consistent single points on those structures, at 510 eV (570 for ωB97M-V). D3 is the dftd3 library's, with zero damping for RPBE and Becke–Johnson damping for HSE06. The free adsorbate is in a box, at Γ. The DFT code's cutoffs are the middle of a smooth edge, and its single points have its search for lower electronic states. The slab's runs have no spin, and that with the adsorbate was tested for a magnetic state."}, "known_errors": {"beyond DFT": "This sort of face and adsorbate is unchecked against measurements. In 76 adsorptions on covalent faces, mostly weak ones (with a median of 0.4 eV), correcting a cluster to CCSD(T) moved RPA+rSE by 0.03 eV (6%) on average, and the RPA alone lay 0.09 eV (17%) from the result. In tests of convergence alone, a finer mesh or a higher response cutoff moved the RPA by 0.01 eV (1%) on average.", "the functionals": "Against 9 measured energies of hydrocarbons, N₂ and CO on graphite or graphene, r²SCAN+rVV10 passed our check. It missed them by 0.01 eV on average (3% of their mean), and changes between like cases by 0.02 eV (7%). The other methods' errors in the energies were 6% in rev-vdW-DF2 and 6% in RPBE-D3. No other layered crystal was checked, so this case counts as unchecked. In 76 adsorptions of molecules on silicon and, less often, its oxide and nitride, mostly weak ones, the mean differences from our values corrected to CCSD(T) were 8% (0.05 eV) for r²SCAN+rVV10, 10% for rev-vdW-DF2, 12% for ωB97M-V, 15% for RPBE-D3 and 17% for HSE06-D3. In 70 random cases, two searches that were at least as thorough as this one differed by over 0.05 eV in five (by up to 1.2 eV, or about 50%), and in a sixth only one of them found a minimum with the molecule whole. So a lower structure is missed in a few per cent or more. In 25 cases, 1.3 to 2 times the area moved the energy by 0.02 eV on average (1%), and 0.19 at most. In 27 cases on nine crystalline faces, a slab half as thick again moved it by 0.01 eV on average (1%) and 0.08 at most, but on rutile TiO₂(110) the thickness moved it by up to 0.3 eV (12%)."}, "adsorption_energy_eV": {"RPA+rSE": -0.24, "RPA": -0.16, "r²SCAN+rVV10": -0.24, "rev-vdW-DF2": -0.22, "RPBE-D3": -0.22, "HSE06-D3": -0.27, "ωB97M-V": -0.26}, "agreement": "All the methods agree on the sign.", "parts_of_RPA+rSE_eV": {"without_correlation": 0.28, "RPA_correlation": -0.44, "single_excitations": -0.08}, "structure": {"about": "In Å, from the slab's nearest atom, with z along the outward normal.", "cell_ang": [[12.693, 0.0, 0.0], [-6.346, 10.992, 0.0], [0.0, 0.0, 20.0]], "adsorbate": ["C -1.65 0.42 3.21", "O -1.67 -0.91 2.70", "H -1.36 0.44 4.27", "H -0.99 1.07 2.64", "H -2.67 0.80 3.12", "H -0.77 -1.25 2.72"], "nearest_atoms_of_the_slab": ["S 0.00 0.00 0.00", "S -1.59 2.75 0.00", "S -1.59 -2.75 0.00", "S -3.18 0.00 0.00", "S 1.58 -2.75 0.00", "S 1.58 2.75 0.00", "S -4.76 2.75 0.00", "Mo -1.59 0.92 -1.55", "Mo -0.01 -1.83 -1.55", "S -4.76 -2.75 0.01"]}, "run_times": ["the RPA on PBEsol's orbitals, in the DFT code, 2 runs (48 to 54 atoms): 44 to 45 s each on one H200.", "the RPA on PBEsol's orbitals, for the free adsorbate, in the DFT code (6 atoms): 19 s on one H100."]}